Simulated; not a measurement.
{"formula": "Y3GeN", "space_group": "Cmcm", "property": "Bader charges", "method": {"name": "r²SCAN, with Bader's analysis of the density", "program": "our DFT code", "known_error": "In our tests on over 100 crystals, our DFT code's and VASP's mean charges of an element differed by 0.01 e in the median, and by about 0.3 e at most, in perchlorates, where our DFT code's match a calculation with all the electrons."}, "notes": ["Sites are numbered by element in the order of the structure's list, and are given only where an element's atoms differ by 0.05 e or more.", "A Bader charge is not an oxidation state: in a salt it's usually smaller, and in an alloy it also counts how the atoms share the space.", "Our own script averages the atoms' charges, and gives any maximum of the density on a bond between two like atoms of a non-metal or metalloid to those atoms.", "Electrons between the atoms, as in an electride, count as an atom's unless the density has a maximum there."], "caution": "The crystal's structure or ground state is in some doubt; see the notes after the results.", "values": {"mean_charges_e": {"Y": 1.42, "Ge": -2.2, "N": -2.06}, "charges_of_unlike_sites_e": {"Y1": 1.22, "Y2": 1.52}, "mean_basin_volumes_Å3": {"Y": 17.8, "Ge": 35.1, "N": 16.8}}, "structure": {"cell": {"a": 3.678, "b": 12.279, "c": 9.33}, "sites": [["Y", "4c", 0, 0.0559, 0.25], ["Y", "8f", 0, 0.3736, 0.0514], ["Ge", "4c", 0, 0.7466, 0.25], ["N", "4a", 0, 0, 0]], "relaxed_in": "r²SCAN", "starting_structure": "a calculated one from the Alexandria database"}, "ground_state": {"method": "r²SCAN", "program": "our DFT code", "energy_above_hull_meV_per_atom": 90, "magnetic_order": "ferromagnetic", "kind_of_order_is_decided_in_this_method": false}, "notes_on_the_results": {"notes": ["The remaining notes are on the crystal's structure and ground state.", "The magnetic order is undecided, since no order with opposed spins was tried. DFT often gives a metal weak moments that the real one lacks, so this one's may not be real."]}, "run_times": {"this_property": ["Our DFT code, r²SCAN single point with Bader charges (10 atoms, 432 k-points, spin-polarised): 27 s on 16 vCPUs (AMD EPYC)."]}}